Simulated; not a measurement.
{"formula": "Rb3PmTb2Te6", "space_group": "C2/m", "property": "refractive index and optical absorption", "method": {"name": "r²SCAN+rVV10 by independent particles, moved to HSE06's gap, without excitons, local fields, phonons or spin–orbit coupling", "program": "our DFT code", "known_error": "We have no test with 4f electrons held in the core, and in our tests on 54 other crystals with direct gaps over 1.2 eV, it missed the refractive index measured below the gap by 3% on average."}, "notes": ["If p, d or f levels of Te form a band edge, spin–orbit coupling mixes them, which can brighten a weak or forbidden transition, though not one that parity forbids. The 4f electrons of Pm and Tb are held in the core, so every transition from or to them is missing, and the real crystal can absorb light below these onsets.", "The onsets share the error of HSE06's gap. In our tests on six semiconductors with 4f electrons in the core, HSE06's gap was narrower than the measured one, mostly an edge of absorption, by 0.35 eV on average and by up to 0.6.", "Coordinates of k are in the reciprocal axes of the conventional cell.", "The remaining notes are on the crystal's structure and ground state.", "Pm and Tb are calculated as trivalent, with their 4f electrons held in the core, so those moments and levels are left out. Their PAW files are pslibrary's, regenerated with an added f projector that was set by agreement with VASP.", "The gap in r²SCAN+rVV10 is typically 20 to 30% too narrow, by our tests.", "With spin–orbit coupling a gap in r²SCAN+rVV10 is usually too narrow, so it needn't be nearer the real one than the gap without.", "The ground state's values with spin–orbit coupling are our DFT code's without it, plus the changes that VASP finds in r²SCAN, since our DFT code can't add it with our PAW files that hold 4f electrons in the core."], "caution": "Some of these results are doubtful; see the notes after them.", "structure": {"cell": {"a": 7.833, "b": 13.567, "c": 8.835, "beta": 107.19}, "sites": [["Rb", "2a", 0, 0, 0], ["Rb", "4g", 0, 0.3351, 0], ["Pm", "2d", 0, 0.5, 0.5], ["Tb", "4h", 0, 0.1669, 0.5], ["Te", "4i", 0.2293, 0, 0.7034], ["Te", "8j", 0.2373, 0.3308, 0.7042]], "relaxed_in": "r²SCAN+rVV10", "starting_structure": "a calculated one from the Alexandria database"}, "values": {"refractive_index_at_long_wavelengths": 2.48, "electronic_permittivity": 6.14, "refractive_index_at_589_nm": 2.78, "refractive_index_at_589_nm_by_polarisation": {"perpendicular to the ab plane": 2.58, "along b": 2.88, "along a": 2.88}, "birefringence_at_long_wavelengths": 0.161, "birefringence_at_589_nm": 0.296, "abbe_number": null, "onset_of_direct_absorption_at_1_per_μm_eV": 2.79, "onset_above_band_gap_eV": 0.87, "onset_of_direct_absorption_at_10_per_μm_eV": 2.88, "direct_absorption_at_589_nm_per_μm": 0, "efficiency_of_an_ideal_solar_cell_0.5_μm_thick_by_direct_absorption_percent": 4.8}, "ground_state": {"method": "r²SCAN+rVV10", "program": "our DFT code", "energy_above_hull_meV_per_atom": 1, "magnetic_order_without_4f_moments": "none"}, "notes_on_the_results": {"notes": ["Every transition is moved up by 0.41 eV, which makes the least direct gap 2.54 eV, as in HSE06. The band gap in HSE06 is 1.92 eV, and without phonons nothing is absorbed between the two.", "The transition across r²SCAN+rVV10's least direct gap, at a point near k = (0, 0.89, 0), is forbidden or nearly so: its Kane energy 2|p|²/m is under 0.01 eV. The first transition at that point whose mean Kane energy is 1 eV or more lies 0.35 eV higher.", "The polarisations' onsets lie close together: their spread, from where one reaches 1 per μm to where all do, is 0.07 eV.", "Up to 10 eV, the mean ε₂, smoothed by 0.1 eV, has peaks of 11 at 3.2 eV and 8.8 at 5.3 eV.", "The mean index rises by 0.3925 from 656 to 486 nm, for an Abbe number of 4.5, which doesn't count, since the crystal absorbs at or near those wavelengths.", "Sunlight (AM1.5G) offers 16.6 mA/cm² above the band gap of 1.92 eV, of which a film 500 nm thick on a mirror, with no reflection at its front, absorbs 3.3 by direct transitions. With only the radiative loss of a perfect absorber with that gap, a film's efficiency would be 4.8%. With so indirect a gap a real film also absorbs with a phonon's help, as silicon does, and could be far more efficient.", "Spin–orbit coupling, which is left out, narrows the least direct gap by an estimated 0.11 eV, and may move the onsets by as much.", "The remaining notes are on the crystal's structure and ground state.", "The ground state's band edges weren't searched for again with spin–orbit coupling, so its gap with that may be too wide."]}, "run_times": {"this_property": ["Our DFT code, HSE06 single point with band energies (12 atoms, 3×3×3 k-mesh, bands at 9 k-points): 5.0 min on 16 vCPUs (Intel Xeon).", "Our DFT code, r²SCAN+rVV10 single point with independent-particle optics (12 atoms, 36 k-points, 169 bands, k·p interpolation between the k-points): 3.1 min on 4 vCPUs (Intel Xeon).", "Our DFT code, r²SCAN+rVV10 single point with independent-particle optics (12 atoms, 36 k-points, 1 k-point for the optics, 41 empty bands): 49 s on 4 vCPUs (Intel Xeon).", "Together these used 96 vCPU-minutes."]}}